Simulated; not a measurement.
{"compound": "Co(C12H20P)(acac)", "formula": "C17H27CoO2P", "g_per_mol": 353.3, "ligands_with_charges_guessed_from_their_bond_lengths": {"C12H20P": "CC(C)(C)c1ccc(C(C)(C)C)[p-]1, bound by 4 C and 1 P", "acac": "CC(=O)C=C(C)[O-], bound by 2 O"}, "crystal": "The start is a measured structure (at 150 K, Cabon et al., 2007, doi:10.1021/om0610952; COD 4072856). As it's used here, it's in P-1 and is made of molecules, with 2 C17H27CoO2P in a primitive cell.", "method": "Plane-wave PAW DFT in VASP 6.6.1, at 520 eV, without spin–orbit coupling. rev-vdW-DF2 relaxed the crystal, with its cell and in its starting symmetry unless a mode at Γ proved clearly unstable, and the free molecule. r²SCAN-D4, r²SCAN+rVV10 and, in all but the dearest crystals, PBE0-D4 are single points on those structures. The compound is taken to stay this crystal and to evaporate whole: melting, other crystal forms, the loss of a ligand and decomposition weren't calculated, so a value doesn't show that it can be sublimed. Each molecule is in a cube that keeps it over 9 Å from its images, with a dipole correction. The crystal's k-mesh is 2×2×2 for its energies, in a primitive cell of 9.3×10.1×10.2 Å. PBE0's exact exchange is cut off at 7 Å in both phases. No larger or smaller molecule was tried in the vapour. Its vibrations weren't calculated, so it has no vapour pressure, and the crystal's stability is untested.", "known_errors": ["In a check against measurements, rev-vdW-DF2 met our marks for enthalpies and temperatures, but missed our mark for changes between like compounds. They're mostly halides, carbonyls, cyclopentadienyls and β-diketonates, with no amide or alkoxide. Some vibrations, single points and gases' shapes were redone after its first scores.", "On 69 measured crystals the enthalpy's mean error was 13% in rev-vdW-DF2, 13% in r²SCAN-D4, 19% in r²SCAN+rVV10 and 11% in PBE0-D4, with biases of +8%, +3%, +17% and +3%. Part of that is the measurements', as two of one compound differ by 13% on average, in the 39 that have several. In rev-vdW-DF2 the change between 92 like pairs was off by 14 kJ/mol (81% of its mean size), with the right sign in 40 of the 53 changes of 10 kJ/mol or more.", "On 29, the kelvins at which a measured pressure is reached were off by 8%, 12%, 8% and 12%, in that order of methods, and the pressures by a mean 1.0, 1.6, 1.0 and 1.7 powers of ten. For the 16 metal-organics, hypothetical packings included, log10 of the calculated pressure over the measured one averaged +1.2, +1.9, +0.1 and +2.4, and 9 M(acac)3's entropies of sublimation were 12 to 20% too high, which r²SCAN+rVV10's high enthalpies offset.", "Hypothetical packings were off by 24% in 25 enthalpies and 15% in 6 temperatures, in rev-vdW-DF2. The worst temperature, ZrBr4's, was off by -44%.", "A second DFT program, our DFT code, repeated 44 early crystals' static energies on the same structures. It differed by a mean 1.5% in r²SCAN+rVV10, but was always lower in rev-vdW-DF2: by 4 to 7% for compounds with carbon, and by up to 18% for halides.", "In small crystals, 680 eV (six tested) or finer grids (five) moved the static energies by 0.6% at most. Another 3 Å on the least vacuum and the mesh's least repeat (eleven) moved them by up to 0.3%, or 2% in SbI3. A larger cell for the vibrations moved six crystals' entropies by up to 1.6%, and their lowest optical modes by up to 7%, but in 39 whose first cell had forces of over 0.04 eV/Å it moved the entropy by up to 6%, and in 17 of those a low mode by 10 to 58%. ", "For a random 30 early molecules of over 35 atoms, a longer search of the gas's shapes, from another seed, gained at most 0.6 kJ/mol (0.3% of the static energy). "], "spin": {"net_unpaired_electrons": "1", "about": "The lowest that was found in r²SCAN, for the molecule in its starting shape. It's held in both phases, with the crystal's molecules parallel.", "others_in_kJ_per_mol_above_it": {"3": 70, "5": 354}}, "sublimation": [{"change": "Co(C12H20P)(acac), crystal → Co(C12H20P)(acac), gas", "static_energy_kJ_per_mol": {"rev-vdW-DF2": 130.5, "r²SCAN-D4": 116.1, "r²SCAN+rVV10": 134.3, "PBE0-D4": 110.9, "range": "23.4 kJ/mol, 19% of their mean size"}, "enthalpy_at_298_K_kJ_per_mol_guessed_as_2RT_less": {"rev-vdW-DF2": 125.6, "r²SCAN-D4": 111.2, "r²SCAN+rVV10": 129.3, "PBE0-D4": 105.9, "range": "23.4 kJ/mol, 20% of their mean size"}}], "parts_of_the_first_static_energy_kJ_per_mol": {"parting_the_rigid_molecules_in_rev-vdW-DF2": 133.8, "their_relaxing_in_the_gas_in_rev-vdW-DF2": -3.3, "the_D4_term_of_r²SCAN-D4": 77.8, "the_D4_term_of_PBE0-D4": 126.3}, "in_rev-vdW-DF2": {"mean_bonds_Å": {"measured": {"Co–O": 1.88, "Co–P": 2.345, "Co–C": 2.101}, "relaxed_crystal": {"Co–O": 1.861, "Co–P": 2.338, "Co–C": 2.084}, "gas": {"Co–O": 1.86, "Co–P": 2.334, "Co–C": 2.083}}, "crystal": {"density_g_per_cm3": 1.357, "short_contacts_between_molecules_Å": {"O···H": 2.42, "C···H": 2.78, "H···H": 2.22, "Co···C": 3.72}, "space_group": "P-1", "hall_symbol": "-P 1", "cell_Å_and_degrees": [9.26, 10.077, 10.243, 66.864, 86.012, 79.552], "fractional_sites": "Co 0.6309 0.2790 0.5153; P 0.8794 0.1950 0.5744; O 0.5543 0.3277 0.3360; O 0.4962 0.1578 0.6129; C 0.3648 0.1818 0.4103; C 0.4424 0.2819 0.3086; C 0.3937 0.1256 0.5564; C 0.3967 0.3488 0.1552; C 0.2981 0.0262 0.6590; C 0.9143 0.3060 0.2343; C 0.7838 0.5609 0.1876; C 0.0303 0.4754 0.3043; C 0.8473 0.1618 0.9387; C 0.5790 0.1739 0.9067; C 0.7616 0.9782 0.8654; C 0.8842 0.4281 0.2922; C 0.7331 0.1388 0.8499; C 0.7148 0.4633 0.4938; C 0.6763 0.3888 0.6373; C 0.8197 0.3740 0.4410; C 0.7511 0.2413 0.6964; H 0.2751 0.1470 0.3751; H 0.3422 0.4633 0.1286; H 0.3201 0.2898 0.1317; H 0.4941 0.3514 0.0868; H 0.2091 0.0922 0.6962; H 0.3628 0.9470 0.7518; H 0.2464 0.9682 0.6086; H 0.9856 0.2079 0.3067; H 0.9700 0.3447 0.1305; H 0.8110 0.2736 0.2201; H 0.6759 0.5338 0.1791; H 0.8355 0.5955 0.0817; H 0.7674 0.6551 0.2195; H 0.0823 0.5161 0.1988; H 0.1074 0.3834 0.3768; H 0.0123 0.5641 0.3441; H 0.9595 0.1424 0.8990; H 0.8251 0.2746 0.9348; H 0.8429 0.0861 0.0507; H 0.5573 0.2860 0.9043; H 0.4937 0.1632 0.8436; H 0.5696 0.0980 0.0179; H 0.6814 0.9606 0.8018; H 0.7511 0.9051 0.9776; H 0.8731 0.9472 0.8296; H 0.6616 0.5742 0.4291; H 0.5910 0.4377 0.6918"}, "gas": {"Co(C12H20P)(acac)": {"search": "The learned potential OrbMol-v2 relaxed 32 shaken starts, with any groups turned, and no other isomer tried. DFT relaxed the shape that it has in the crystal's start, and the potential's lowest. They ended within 0.3 kJ/mol. One ring was then turned halfway to its next atom and it was relaxed again, which gained under 0.3 kJ/mol, if anything.", "ligand_atoms_at_bonding_distance": "Co has 4 C and 2 O and 1 P", "dipole_D_in_r²SCAN": 3.23, "structure_Å": "Co 0.336 0.190 -0.069; P -1.649 -0.789 0.671; O 1.732 -0.906 -0.624; O 0.360 1.269 -1.584; C 2.113 0.134 -2.735; C 2.368 -0.824 -1.746; C 1.138 1.132 -2.607; C 3.442 -1.862 -1.936; C 0.926 2.149 -3.697; C 0.204 -3.373 0.978; C 1.936 -2.217 2.377; C -0.327 -2.710 3.339; C -3.603 2.126 1.033; C -1.789 3.338 -0.204; C -2.951 1.392 -1.277; C 0.433 -2.301 2.057; C -2.421 1.959 0.052; C 0.422 0.305 1.997; C -0.312 1.401 1.479; C -0.132 -0.957 1.620; C -1.440 0.994 0.703; H 2.711 0.110 -3.645; H 3.966 -1.743 -2.892; H 2.995 -2.868 -1.891; H 4.170 -1.796 -1.113; H 1.079 3.162 -3.292; H -0.114 2.099 -4.054; H 1.606 1.994 -4.544; H -0.867 -3.482 0.745; H 0.574 -4.348 1.335; H 0.734 -3.111 0.051; H 2.133 -1.551 3.231; H 2.503 -1.856 1.507; H 2.310 -3.217 2.648; H -0.200 -1.954 4.130; H 0.056 -3.673 3.715; H -1.405 -2.818 3.139; H -4.108 1.164 1.207; H -3.256 2.512 2.005; H -4.338 2.837 0.621; H -2.519 3.988 -0.713; H -1.508 3.836 0.737; H -0.897 3.251 -0.840; H -2.133 1.262 -1.999; H -3.698 2.079 -1.707; H -3.438 0.415 -1.127; H 1.354 0.421 2.552; H 0.005 2.438 1.597"}}}, "run_times": ["r²SCAN single point on a molecule, to choose its spin, in VASP, 3 runs (48 atoms): 128 to 441 s each on 16 vCPUs (AMD EPYC, Intel Xeon).", "rev-vdW-DF2 relaxation of a crystal and its cell in VASP (96 atoms): 2,197 s on 16 vCPUs (AMD EPYC).", "single points on a crystal, up to r²SCAN+rVV10, in VASP (96 atoms): 1,115 s on 16 vCPUs (AMD EPYC).", "single points on a crystal, up to PBE0, in VASP (96 atoms): 8,037 s on 32 vCPUs (AMD EPYC).", "rev-vdW-DF2 single point on a molecule in its crystal's shape, in VASP (48 atoms): 167 s on 16 vCPUs (AMD EPYC).", "a search of a molecule's shapes, with the learned potential OrbMol-v2 (48 atoms): 130 s on 8 vCPUs (AMD EPYC).", "rev-vdW-DF2 relaxation of a molecule in VASP, 3 runs (48 atoms): 1,232 to 1,664 s each on 16 vCPUs (AMD EPYC, Intel Xeon).", "single points on a molecule, up to r²SCAN+rVV10, in VASP (48 atoms): 1,097 s on 16 vCPUs (AMD EPYC).", "single points on a molecule, up to PBE0, in VASP (48 atoms): 538 s on 16 vCPUs (AMD EPYC)."]}